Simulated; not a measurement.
{"formula": "Ba2Ir2In", "space_group": "Immm", "property": "optical response and colour of a metal", "method": {"name": "r²SCAN", "program": "dft", "known_error": "In our tests on 21 metals, its reflectance near 633 nm missed the measured one by 4 percentage points in the median, but by 19 to 28 in copper, TiN and AuAl₂, and in an earlier test by 38 in VN."}, "notes": ["The spectrum is that of independent particles, without local fields or spin–orbit coupling. The free electrons' damping isn't calculated, but taken as 0.1 eV. The transitions between bands are smeared by 0.1 eV, and their lifetimes, which would smooth peaks and dips, are left out.", "A reflectance is a flat surface's at normal incidence, and the colour is that of its mirror reflection in daylight. They and ε are means over polarisations. The film is free-standing and has that mean ε, and the sunlight is AM1.5G. The sphere is far smaller than the wavelength, and a value for a range is a mean over photon energy.", "The lowest plasmon is taken as the first energy at which ε₁ rises through zero with an ε₂ under 2, or under 5 if that zero is sharp. The strongest peak of energy loss can lie far higher. Over 8 eV ε₁ often grazes zero, so the plasmon can be many eV wide, and another zero could have counted. Its energy hasn't been tested against measurement."], "caution": "The crystal's structure or ground state is in some doubt; see the notes after the results.", "values": {"unscreened_plasma_energy_of_free_electrons_eV": 3.26, "least_unscreened_plasma_energy_over_polarisations_eV": 1.84, "polarisation_of_plasmon_and_onset": "along b", "lowest_plasmon_eV": 10.62, "interband_onset_eV": null, "reflectance_percent": {"450 nm": 47, "550 nm": 47, "633 nm": 48, "650 nm": 49}, "permittivity_at_633_nm": {"ε1": 2.2, "ε2": 17}, "interband_ε2": {"0.5 eV": 25, "0.75 eV": 23, "1 eV": 25, "1.25 eV": 21, "1.5 eV": 15, "2 eV": 16, "3 eV": 13, "5 eV": 5.0}, "colour_CIELAB": {"L*": 75, "a*": 0, "b*": 1, "C*": 1}, "sunlight_absorbed_by_an_opaque_piece_percent": 50, "daylight_through_a_10_nm_film_percent": 30, "width_of_hyperbolic_range_eV": 0.0, "absorption_of_a_small_sphere_in_water_um2_per_um3": {"400 to 700 nm": 15, "700 to 1350 nm": 5.4}, "mean_interband_ε2_from_800_to_2500_nm": 21}, "structure": {"cell": {"a": 4.4, "b": 5.987, "c": 10.255}, "sites": [["Ba", "4i", 0, 0, 0.3007], ["Ir", "4g", 0, 0.2895, 0], ["In", "2b", 0, 0.5, 0.5]], "relaxed_in": "r²SCAN", "starting_structure": "a calculated one from the Alexandria database"}, "ground_state": {"method": "r²SCAN", "program": "dft", "energy_above_hull_meV_per_atom": 116, "magnetic_order": "none"}, "notes_on_the_results": {"notes": ["The free electrons' plasma energy is 3.26 eV (3.5 along a, 4.0 along b and 1.8 along c). The plasmon is given for light polarised along b, where the crystal conducts best. That polarisation's ε₁ first rises through zero at 0.62 eV, but with an ε₂ of 38 that is too damped to count as a plasmon. The lowest zero that is sharp, or has little loss, is the plasmon at 10.62 eV.", "Up to 8 eV, the mean ε₂ of the transitions between bands has local peaks of 26 at 0.9 eV and 19 at 1.8 eV. For light polarised along b, the ε₂ of the transitions between bands is already over 1 at 0.3 eV, the lowest energy that is looked at, so no onset is given. A clear window, in which it stays under 1 just above the plasmon, is looked for only where the plasmon lies under 5 eV.", "At 633 nm, by axis, ε is −0.69 + 24i along a, −1.4 + 17i along b and 8.7 + 9.4i along c. Depending on the polarisation, it reflects 57% along a, 52% along b and 36% along c, a contrast of 21 points.", "The absorption of a small sphere of it in water has no strong, clear peak between 0.5 and 5 eV, but rises to 88 μm² per μm³ by 5 eV. The sphere's plasmon needs ε₁ near −3.5 and a small ε₂.", "From 0.92 eV to 3.77 eV, ε₁ is negative for one polarisation and positive for another, and that is the widest of several such stretches. But to count as hyperbolic it has to be larger in size than ε₂ in both, and no such range is 0.05 eV wide. Within that stretch it comes nearest at 1.40 eV, where ε is 11 + 17i along a, −9.8 + 24i along b and 7.1 + 9.2i along c.", "The remaining notes are on the crystal's structure and ground state.", "Another structure of this formula, one from Alexandria in space group C2/c, lies 36 meV per atom below the crystal.", "Spin–orbit coupling takes the ground state's density of states at the Fermi level from 0.45 to 0.59 per eV per atom."]}, "run_times": {"this_property": ["r²SCAN single point with independent-particle optics (5 atoms, 480 k-points, 240-point k-mesh for the optics, 92 bands, k·p interpolation between the k-points): 58 s on 4 vCPUs (Intel Xeon)."]}}